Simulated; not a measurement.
{"formula": "TlCuThSe3", "space_group": "Cmcm", "property": "point defect", "of": {"defect": "Mg on Cu's site"}, "method": {"name": "DD-RSH-CAM supercell at one k-point, with the atoms held where r²SCAN+rVV10 left them after a search in PBEsol, and corrected for its size", "program": "VASP 6.6.1, with our DFT code for the band gap and the permittivities, and pydefect 0.10.1 for the correction", "known_error": "Seventeen donors' levels were 0.19 eV from measured ones on average, but the six deeper than 0.1 eV were 0.4 off and the worst 1.7."}, "notes": ["Charges from +1 to −1 were calculated, in a supercell of 48 atoms whose images lie 9.5 Å apart. There, at one mean-value k-point, away from Γ, VASP relaxed ten defect structures with PBEsol, and then, with r²SCAN+rVV10, the best at each charge that the defect held. A relaxation stops, often at its first step in the second functional, once it is predicted to gain under 4 meV more in the first or 8 meV in the second, and that gain is counted. One that runs out of steps may have up to 50 meV left. The size correction (after Kumagai and Oba) uses a static permittivity of 15 to 21 by axis.", "Only the nearest neighbours are listed, so longer bonds may be left out.", "A shallow level's depth isn't the hybrid's own, since the model takes its mass and permittivity from the study in r²SCAN.", "The remaining notes are on the crystal's structure and ground state.", "r²SCAN+rVV10 puts Cu's and Ag's filled d levels too high, so such a compound's gap is typically 0.6 to 1.1 eV too narrow, and can close."], "structure": {"cell": {"a": 4.173, "b": 14.232, "c": 10.887}, "sites": [["Tl", "4c", 0, 0.2518, 0.25], ["Cu", "4c", 0, 0.5343, 0.25], ["Th", "4a", 0, 0, 0], ["Se", "4c", 0, 0.9328, 0.25], ["Se", "8f", 0, 0.367, 0.5664]], "relaxed_in": "r²SCAN+rVV10", "starting_structure": "a measured one from the Crystallography Open Database"}, "values": {"host_band_gap_eV": 2.34, "stable_charges": [1, 0], "further_charges_may_be_stable": true, "transition_levels": [{"charges": "+1/0", "above_valence_band_eV": 2.3, "below_conduction_band_eV": 0.04, "kind": "shallow donor"}]}, "ground_state": {"method": "r²SCAN+rVV10", "program": "our DFT code", "energy_above_hull_meV_per_atom": 0, "magnetic_order": "none"}, "notes_on_the_results": {"notes": ["VASP then ran DD-RSH-CAM on two of the defect's structures and on the perfect cell, with the atoms held. Those are the states that were stable in r²SCAN or might become so, and the hybrid hasn't tested any other charge. The valence-band top is the perfect cell's highest level, moved by r²SCAN's step from its k-point to the true top, and the gap of 2.3 eV is DD-RSH-CAM's by our DFT code. These values leave out spin–orbit coupling, which narrows the ground state's gap by 0.02 eV. DD-RSH-CAM's share of exact exchange falls from 100% at short range to 13% at long range, which is the inverse of the crystal's electronic permittivity, and is half way between at 0.4 Å. Where a band edge is made of f levels, DD-RSH-CAM's gap can be far too wide. In our tests of CeO₂ and ThO₂, whose f shells are empty, it is 5.0 and 7.3 eV, where HSE06 gives 3.6 and 6.1. In our tests DD-RSH-CAM gives Cu₂O its measured gap, but makes those of CuCl, CuBr and CuI 0.5 to 0.8 eV too wide.", "As the Fermi level rises through the gap, the defect's charge goes from +1 to 0. (+1/0) is shallow: no deeper state of its electron was found, and a hydrogen-like model with a calculated band mass of 1.1 free-electron masses binds it by roughly 0.043 eV. No negative state was found to be stable in the gap (but no starting structure put a second electron into the first one's distortion).", "Counting from the valence-band top, the study from r²SCAN+rVV10's energies, in HSE06's gap of 2.3 eV, has (+1/0) at 2.02 eV. That puts (+1/0) 0.24 eV below HSE06's conduction-band bottom. That study's energy at a charge of 0 isn't plain r²SCAN's, whose self-interaction tends to spread a carrier. The trapped electron's energy is taken from its orbital, as calculated in the same structure without that carrier.", "At a charge of +1, it has 4 Se at 2.51 to 2.58 Å, where Cu had 4 Se at 2.44 to 2.54 Å.", "Much of the conduction-band bottom lies on Th, whose 5f levels r²SCAN+rVV10 misplaces, so the defect's levels are less sure than usual. At a charge of −1 the extra electrons spread widely from each of the search's usual starting structures that settled in PBEsol, whose conduction band lies too low. So four distorted starting structures were relaxed again at a k-point where that band lies 0.21 eV higher. The lowest structure that kept those electrons localised gave no such state back at the usual k-point, with its atoms held. A DX centre isn't ruled out."]}, "run_times": {"this_property": ["Our DFT code, r²SCAN DFPT permittivity and Born charges with their ground state (12 atoms, 81 k-points, further k-points of its own for the field's response): 39 s on 16 vCPUs (AMD EPYC).", "Our DFT code, RPA@r²SCAN dielectric matrix at one q-point with its ground state (12 atoms, 3 k-points, 1,349 empty bands, 150 eV screening cutoff): 39 s on 16 vCPUs (Intel Xeon).", "Our DFT code, DD-RSH-CAM single point (12 atoms, 48 k-points): 2.1 min on 16 vCPUs (AMD EPYC).", "Our DFT code, DD-RSH-CAM's screened stand-in single point with band energies (12 atoms, 48 k-points, bands at 2 k-points): 4.9 min on 16 vCPUs (Intel Xeon).", "Our DFT code, r²SCAN single point, 2 runs (12 atoms): 15 s (48 k-points) and 26 s (144 k-points) on 4 vCPUs (AMD EPYC).", "Our DFT code, r²SCAN single point with band energies (12 atoms, 48 k-points, bands at 52 k-points): 11 s on 16 vCPUs (AMD EPYC).", "Our DFT code, r²SCAN single point with band energies (12 atoms, 48 k-points, bands at 16 k-points): 23 s on 4 vCPUs (AMD EPYC).", "Our DFT code, HSE06 single point with band energies (12 atoms, 48 k-points, bands at 2 k-points): 3.6 min on 16 vCPUs (Intel Xeon).", "Our DFT code, r²SCAN single point with band energies (12 atoms, 81 k-points, bands at 4 k-points): 17 s on 4 vCPUs (Intel Xeon).", "Our DFT code, r²SCAN DFPT Γ-point phonons, permittivity and Born charges with their ground state (12 atoms, 81 k-points, further k-points of its own for the field's response): 50 s on 16 vCPUs (AMD EPYC).", "pydefect, finite-size charge corrections, 14 runs: 1 to 4 s each on 4 vCPUs, summing to 30 s.", "Its runs, timed or not, include those on the perfect crystal, and the semilocal search for the defect's structures."]}}